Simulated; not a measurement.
{"material": "amorphous SiO₂/largely crystalline HfO₂ with an oxide layer of Cs, at 3.6×10¹⁴ cations/cm²", "family": "thinner and thicker dipole layers between amorphous silica and largely crystalline hafnia", "design": {"dopant": "Cs", "codopant": null, "share": 50, "cations": 4}, "added_cations_1e14_per_cm2": {"Cs": 3.63}, "method": "Learned potentials made this structure. NEP89 quenched the two films, and PET-MAD relaxed them, and then, with every mass set to 25 u, melted the middle of the stack at 5000 K, held it at 3200 K for 4.5 ps, cooled it to 1400 K in 9 ps and then to 100 K, and relaxed it. r²SCAN at 500 eV (PAW, Γ point, dipole correction) then relaxed it for up to 12 steps, towards 0.12 eV/Å. Atoms tagged 0 stayed where the potentials put them, and those tagged 2 moved as one body. The undoped stacks' and crystalline oxides' values were calculated beforehand in the DFT code, with the same PAW files. A threshold shift is the vacuum step of a blank, which is the same stack with a layer of HfO₂, less this stack's. The blank's layer has as many cations as this one. What HSE06 adds to the blank is taken from a blank with eight. No cell was tested for whether bonds still join the silica to the hafnia.", "check_against_measurements": "At this dose the method failed its check. With La, Al and Y, mean shifts from the blank were 0.165 V off, where predicting no shift gives 0.166, though the three came out in the measured order. From the stack with no layer, which wasn't the check's zero, they were 0.05 V off. The measured values were interpolated or scaled from other doses, and the other elements and quantities are unchecked at this one. No measured shift was compared for Cs.", "limits": "There is no silicon channel, gate metal or fixed charge, and the layer was put at the interface by hand. The potentials have no explicit long-range electrostatics. PET-MAD's energies favour large dipoles more than r²SCAN's do, so it probably exaggerates differences between layers. The slab's free faces can set its gap. The melt's height is fixed by an assumed volume for each oxide, which the added thickness mostly repeats.", "note": "This is one small glass. Its step scatters from glass to glass by 0.6 to 1.2 V, depending on the layer, so only the mean of many is a prediction. A state's shares are as the DFT code divides it among the atoms, and another division would give other shares.", "zero_of_the_shifts": "The blank only adds HfO₂ to HfO₂, which should shift nothing, yet its vacuum step lies 0.21 ± 0.05 V from that of the stack with no layer, for an unknown cause. So the zero of these shifts is unsure by about that much, and those from the blank were mostly more negative than the measured ones.", "threshold_shift_of_all_cells_V": {"mean": -1.535, "standard_error": 0.116, "cells": 126, "mean_from_the_stack_with_no_layer": -1.317}, "r2SCAN": {"vacuum_step_hafnia_less_silica_eV": 0.595, "slab_gap_eV": 3.557, "highest_filled_state_shares": {"O": 0.94, "Si": 0.04, "Hf": 0.0, "Cs": 0.01}, "lowest_empty_state_shares": {"O": 0.69, "Si": 0.22, "Hf": 0.04, "Cs": 0.05}, "threshold_shift_V": -2.138, "largest_force_left_eV_per_angstrom": 0.243, "dopants": {"Cs": {"effective_coordination_number": 6.04, "oxygen_bond_angstrom": 3.109, "share_of_its_oxygens_on_Si": 0.75, "share_of_its_oxygens_on_Hf": 0.42}}, "Si_O_Si_bridges": 44, "oxygens_on_one_Si": 8, "O_O_bonds": 0}, "structure_from_the_learned_potentials": {"cell_angstrom": [10.5, 10.5, 28.0], "elements": "O Si Si Si O O O Si O O O O O O O Si O O Si Si O O Si O O Si O O Si O Si O Si O Si O O O Si O O O O O Si Si O O O Si O O O O Si O O Si O O O O O Si O Si O Si Si Si O O O O O Hf O Hf O O Hf Hf Hf Hf Hf O O O Hf O O O O Hf O Hf O O O O O O O O O O O O O Hf O Hf Hf O Hf Hf O O O O Hf Hf O O O Hf O O Hf O Hf Hf Hf O O O Hf O O O O Hf O O Cs Cs O O Cs Cs", "tags": "111010100110101011000100100011101000011111101111011010101000010100111010111121111111212121222221221212221222122122211111211122211122221122122121111111", "positions_angstrom": [[10.498, 10.256, 12.131], [6.898, 9.621, 10.316], [1.077, 9.855, 10.99], [6.634, 8.382, 7.366], [7.712, 1.694, 15.383], [3.826, 2.789, 8.681], [8.41, 10.017, 10.726], [9.465, 2.589, 8.133], [0.504, 2.255, 7.67], [8.063, 7.139, 13.003], [0.637, 8.453, 10.295], [0.215, 10.23, 7.627], [2.344, 9.453, 11.894], [9.564, 5.928, 5.946], [6.092, 1.676, 13.156], [0.152, 10.073, 5.992], [10.077, 3.855, 11.506], [6.628, 5.815, 11.226], [8.408, 1.641, 5.697], [4.251, 2.934, 7.141], [5.741, 6.997, 7.368], [4.521, 10.245, 12.743], [5.97, 5.375, 7.288], [7.142, 5.053, 6.225], [6.554, 8.313, 11.212], [5.689, 0.572, 5.959], [8.088, 7.968, 6.822], [10.138, 7.206, 8.257], [8.906, 2.819, 11.092], [1.598, 5.206, 12.631], [6.348, 4.519, 10.315], [8.391, 1.663, 7.332], [3.645, 3.107, 10.268], [6.766, 9.087, 8.808], [2.854, 0.858, 6.004], [1.548, 0.157, 5.332], [4.211, 0.313, 5.289], [1.278, 0.534, 9.859], [10.34, 7.128, 9.829], [6.003, 0.395, 10.715], [4.79, 4.221, 10.644], [8.247, 9.719, 13.419], [2.146, 3.654, 10.53], [4.683, 4.481, 6.842], [8.919, 0.038, 12.189], [3.031, 9.956, 13.366], [3.379, 8.654, 14.32], [9.342, 2.195, 9.674], [3.076, 2.492, 6.079], [6.19, 1.599, 14.818], [0.718, 5.822, 10.18], [6.43, 4.784, 8.724], [8.869, 7.034, 10.516], [9.149, 4.119, 7.737], [7.583, 7.081, 11.477], [2.651, 0.53, 7.615], [2.24, 0.597, 14.057], [9.586, 7.378, 6.723], [9.504, 0.503, 5.298], [8.792, 3.213, 5.298], [6.974, 1.133, 5.108], [4.022, 1.908, 11.288], [6.045, 9.573, 6.453], [5.165, 0.984, 11.998], [5.433, 1.809, 6.995], [8.686, 4.574, 6.243], [8.774, 1.663, 12.225], [7.706, 8.3, 14.14], [1.038, 4.642, 11.286], [1.196, 0.878, 8.249], [7.423, 3.439, 10.833], [10.424, 8.464, 5.826], [4.918, 5.208, 18.533], [5.486, 0.276, 15.591], [8.494, 5.507, 19.018], [8.441, 6.898, 17.293], [10.109, 1.503, 21.077], [3.272, 4.218, 18.834], [10.219, 5.871, 17.104], [8.343, 8.152, 19.079], [4.633, 1.828, 17.268], [10.163, 4.374, 18.703], [9.975, 9.691, 18.703], [6.5, 9.239, 18.763], [6.609, 5.282, 22.465], [7.204, 5.405, 16.899], [4.86, 9.234, 22.83], [2.975, 0.5, 17.182], [4.86, 7.866, 21.359], [1.617, 5.434, 18.676], [3.104, 4.032, 20.879], [6.608, 6.75, 21.071], [10.112, 4.032, 20.882], [10.108, 5.281, 22.468], [3.107, 1.503, 21.074], [8.467, 1.828, 17.319], [4.856, 3.985, 22.83], [1.361, 9.231, 22.831], [1.31, 2.9, 19.266], [10.108, 6.751, 21.075], [1.334, 0.133, 19.06], [1.361, 3.984, 22.842], [1.358, 1.174, 22.892], [8.358, 1.177, 22.891], [3.093, 8.182, 17.095], [8.355, 6.429, 22.889], [6.616, 4.03, 20.882], [4.86, 1.175, 22.884], [2.944, 3.078, 17.17], [4.859, 2.616, 21.358], [6.616, 9.279, 20.876], [1.352, 1.642, 17.69], [1.358, 7.866, 21.357], [1.358, 6.427, 22.889], [8.359, 7.868, 21.357], [1.354, 7.124, 17.619], [10.198, 3.059, 17.149], [6.306, 8.237, 17.051], [8.081, 0.145, 18.455], [1.472, 8.124, 19.267], [10.109, 0.028, 22.462], [3.184, 9.522, 18.729], [8.557, 2.936, 19.141], [4.557, 2.64, 19.219], [3.11, 6.752, 21.075], [6.611, 0.031, 22.461], [10.111, 9.28, 20.875], [5.049, 0.06, 18.342], [6.769, 4.401, 18.611], [10.179, 0.588, 17.18], [1.358, 2.618, 21.366], [8.361, 2.62, 21.364], [3.108, 0.027, 22.461], [8.364, 3.986, 22.841], [6.112, 8.302, 14.35], [8.504, 7.809, 15.421], [3.108, 5.28, 22.466], [6.612, 1.502, 21.072], [4.78, 8.245, 19.334], [4.86, 6.428, 22.892], [8.362, 9.234, 22.832], [4.84, 8.923, 15.754], [3.108, 9.279, 20.874], [10.307, 8.362, 17.291], [3.704, 7.033, 11.202], [0.674, 2.825, 14.275], [5.14, 2.666, 15.423], [6.569, 2.632, 17.619], [0.613, 7.52, 14.062], [5.362, 5.312, 14.707]]}, "structure_after_r2SCAN": {"cell_angstrom": [10.5, 10.5, 28.0], "elements": "O Si Si Si O O O Si O O O O O O O Si O O Si Si O O Si O O Si O O Si O Si O Si O Si O O O Si O O O O O Si Si O O O Si O O O O Si O O Si O O O O O Si O Si O Si Si Si O O O O O Hf O Hf O O Hf Hf Hf Hf Hf O O O Hf O O O O Hf O Hf O O O O O O O O O O O O O Hf O Hf Hf O Hf Hf O O O O Hf Hf O O O Hf O O Hf O Hf Hf Hf O O O Hf O O O O Hf O O Cs Cs O O Cs Cs", "tags": "111010100110101011000100100011101000011111101111011010101000010100111010111121111111212121222221221212221222122122211111211122211122221122122121111111", "positions_angstrom": [[10.438, 10.366, 12.109], [6.886, 9.775, 10.263], [1.026, 9.923, 10.999], [6.634, 8.382, 7.366], [7.457, 2.377, 15.323], [3.826, 2.789, 8.681], [8.41, 10.21, 10.571], [9.465, 2.589, 8.133], [0.504, 2.255, 7.67], [7.976, 7.337, 13.014], [0.527, 8.588, 10.229], [0.215, 10.23, 7.627], [2.28, 9.414, 11.86], [9.564, 5.928, 5.946], [5.927, 1.963, 13.011], [0.152, 10.073, 5.992], [10.132, 3.986, 11.508], [6.523, 6.001, 11.172], [8.408, 1.641, 5.697], [4.251, 2.934, 7.141], [5.741, 6.997, 7.368], [4.533, 10.247, 12.545], [5.97, 5.375, 7.288], [7.142, 5.053, 6.225], [6.537, 8.502, 11.206], [5.689, 0.572, 5.959], [8.088, 7.968, 6.822], [10.138, 7.206, 8.257], [8.938, 2.992, 11.083], [1.765, 5.239, 12.591], [6.329, 4.634, 10.334], [8.391, 1.663, 7.332], [3.615, 3.176, 10.244], [6.766, 9.087, 8.808], [2.854, 0.858, 6.004], [1.548, 0.157, 5.332], [4.211, 0.313, 5.289], [1.275, 0.59, 9.857], [10.28, 7.221, 9.844], [5.991, 0.566, 10.616], [4.786, 4.261, 10.642], [7.989, 9.994, 13.176], [2.126, 3.783, 10.395], [4.683, 4.481, 6.842], [8.868, 0.22, 12.058], [3.066, 9.977, 13.258], [3.375, 8.752, 14.295], [9.343, 2.3, 9.686], [3.076, 2.492, 6.079], [5.999, 2.031, 14.69], [0.712, 5.976, 10.244], [6.43, 4.784, 8.724], [8.807, 7.123, 10.517], [9.149, 4.119, 7.737], [7.518, 7.24, 11.482], [2.651, 0.53, 7.615], [2.354, 0.722, 13.84], [9.586, 7.378, 6.723], [9.504, 0.503, 5.298], [8.792, 3.213, 5.298], [6.974, 1.133, 5.108], [3.89, 1.936, 11.216], [6.045, 9.573, 6.453], [5.1, 1.092, 11.916], [5.433, 1.809, 6.995], [8.686, 4.574, 6.243], [8.771, 1.833, 12.187], [7.618, 8.628, 14.044], [1.097, 4.746, 11.272], [1.196, 0.878, 8.249], [7.486, 3.663, 10.861], [10.424, 8.464, 5.826], [4.734, 6.644, 18.305], [5.392, 0.603, 15.206], [8.278, 6.811, 18.902], [8.233, 8.128, 17.246], [9.968, 2.916, 20.943], [3.136, 5.634, 18.695], [10.092, 7.138, 17.071], [8.234, 9.522, 19.028], [4.486, 3.132, 17.213], [9.978, 5.684, 18.568], [9.848, 11.001, 18.582], [6.405, 10.578, 18.662], [6.468, 6.695, 22.331], [7.017, 6.629, 16.759], [4.72, 10.647, 22.696], [2.799, 1.859, 17.114], [4.72, 9.279, 21.225], [1.501, 6.826, 18.578], [2.964, 5.445, 20.745], [6.468, 8.163, 20.937], [9.972, 5.444, 20.748], [9.968, 6.694, 22.334], [2.966, 2.916, 20.94], [8.279, 3.084, 17.157], [4.715, 5.398, 22.696], [1.221, 10.644, 22.697], [1.158, 4.306, 19.13], [9.967, 8.164, 20.941], [1.174, 1.513, 18.974], [1.22, 5.397, 22.708], [1.217, 2.587, 22.758], [8.218, 2.59, 22.757], [2.984, 9.426, 17.005], [8.215, 7.842, 22.755], [6.475, 5.443, 20.748], [4.719, 2.588, 22.75], [2.855, 4.432, 17.057], [4.719, 4.029, 21.224], [6.476, 10.692, 20.742], [1.177, 2.993, 17.622], [1.218, 9.279, 21.222], [1.217, 7.84, 22.755], [8.219, 9.281, 21.223], [1.177, 8.47, 17.493], [10.009, 4.35, 17.0], [6.398, 9.337, 17.067], [7.941, 1.489, 18.35], [1.3, 9.533, 19.107], [9.968, 1.441, 22.328], [3.051, 10.86, 18.58], [8.335, 4.253, 18.97], [4.584, 4.138, 19.089], [2.97, 8.164, 20.941], [6.471, 1.444, 22.327], [9.97, 10.693, 20.741], [4.958, 1.425, 18.202], [6.542, 5.671, 18.454], [10.048, 1.888, 17.053], [1.218, 4.032, 21.232], [8.22, 4.033, 21.23], [2.967, 1.44, 22.327], [8.223, 5.398, 22.706], [6.071, 8.508, 14.41], [8.612, 8.53, 15.258], [2.967, 6.693, 22.332], [6.472, 2.915, 20.937], [4.646, 9.638, 19.181], [4.72, 7.841, 22.758], [8.222, 10.647, 22.698], [4.819, 9.38, 15.724], [2.968, 10.692, 20.74], [10.105, 9.66, 17.166], [3.66, 7.212, 10.732], [0.65, 2.673, 14.202], [4.898, 3.085, 15.233], [6.408, 4.0, 17.254], [0.526, 7.267, 14.169], [5.101, 5.748, 14.356]]}, "run_times": ["melt and quench of 2 cells with the learned potential PET-MAD, 64 runs (150 atoms): 2,106 to 4,467 s each on 4 vCPUs (AMD EPYC, Intel Xeon).", "r²SCAN relaxation, 127 runs (150 atoms): 109 to 1,030 s each on 16 vCPUs (AMD EPYC, Intel Xeon).", "HSE06 single point, 4 runs (150 atoms): 405 to 669 s each on 16 vCPUs (AMD EPYC, Intel Xeon)."]}